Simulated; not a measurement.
{"formula": "Li2CdMoF8", "space_group": "C2/m", "property": "refractive index and optical absorption", "method": {"name": "r²SCAN+U by independent particles, moved to HSE06's gap, without excitons, local fields, phonons or spin–orbit coupling", "program": "dft", "known_error": "We have no test on magnets, and in our tests on 54 other crystals with direct gaps over 1.2 eV, it missed the refractive index measured below the gap by 3% on average."}, "notes": ["In a magnet one shift for all transitions is crude, and those within an ion's own shell, which colour many such crystals, are missing.", "The onsets share the error of HSE06's gap. In our one test on a magnet of a 4d or 5d metal HSE06's gap was about 2 eV wider than the measured one, and in 44 magnetic insulators of 3d metals it missed by 0.7 eV on average.", "The remaining notes are on the crystal's structure and ground state.", "The gap in r²SCAN+U may be too narrow, but a U on Mo or W can also open a gap in a crystal that is really a metal.", "r²SCAN+U can choose the wrong magnetic order, or give one to a crystal that really has none.", "With a U, an order of the d orbitals can distort a crystal far more than it really does."], "caution": "The crystal's structure or ground state is in some doubt; see the notes after the results.", "structure": {"cell": {"a": 6.423, "b": 6.754, "c": 6.833, "beta": 90.73}, "sites": [["Li", "4i", 0.4962, 0, 0.2121], ["Cd", "2a", 0, 0, 0], ["Mo", "2c", 0, 0, 0.5], ["F", "4g", 0, 0.3124, 0], ["F", "4h", 0, 0.2842, 0.5], ["F", "4i", 0.2043, 0, 0.7162], ["F", "4i", 0.2053, 0, 0.2766]], "relaxed_in": "r²SCAN+U (U = 2.7 eV on Mo)", "starting_structure": "a calculated one from the Alexandria database"}, "values": {"refractive_index_at_long_wavelengths": 1.57, "electronic_permittivity": 2.46, "refractive_index_at_589_nm": 1.59, "refractive_index_at_589_nm_by_polarisation": {"at 19° from a": 1.53, "at 20° from c": 1.59, "along b": 1.64}, "birefringence_at_long_wavelengths": 0.091, "birefringence_at_589_nm": 0.102, "abbe_number": null, "onset_of_direct_absorption_at_1_per_μm_eV": 4.87, "onset_above_band_gap_eV": 2.62, "onset_of_direct_absorption_at_10_per_μm_eV": 5.58, "direct_absorption_at_589_nm_per_μm": 0, "efficiency_of_an_ideal_solar_cell_0.5_μm_thick_by_direct_absorption_percent": 0.4}, "ground_state": {"method": "r²SCAN+U", "program": "dft", "energy_above_hull_meV_per_atom": 57, "magnetic_order": "ferromagnetic", "kind_of_order_is_decided_in_this_method": false}, "notes_on_the_results": {"notes": ["Every transition is moved up by 0.35 eV, which makes the least direct gap 2.41 eV, as in HSE06. The band gap in HSE06 is 2.25 eV, and without phonons nothing is absorbed between the two.", "The transition across r²SCAN+U's least direct gap, at Γ, is forbidden or nearly so: its Kane energy 2|p|²/m is under 0.01 eV. No transition at that point up to 3.0 eV higher has a mean Kane energy of 1 eV.", "Direct absorption that is under 1 per μm, but can still matter in a thick piece, begins at the least direct gap of 2.41 eV.", "Some polarisation reaches 1 per μm at 4.65 eV, and at 5.58 eV all of them do, a spread of 0.94 eV. The first polarisation lies at 43° from c and the last at 23° from a, 71° apart. In between, the strongest absorption falls back to 0.70 per μm, at 4.79 eV.", "Up to 9 eV, the mean ε₂, smoothed by 0.1 eV, has peaks of 0.86 at 5.8 eV, 1.1 at 6.8 eV and 1.8 at 7.9 eV.", "The mean index rises by 0.0106 from 656 to 486 nm, for an Abbe number of 55.8, which doesn't count, since the crystal absorbs at or near those wavelengths.", "Sunlight (AM1.5G) offers 9.8 mA/cm² above the band gap of 2.25 eV, of which a film 500 nm thick on a mirror, with no reflection at its front, absorbs 0.2 by direct transitions. With only the radiative loss of a perfect absorber with that gap, a film's efficiency would be 0.4%.", "The remaining notes are on the crystal's structure and ground state.", "The crystal's structure is within 0.1 Å of space group Cmmm.", "The crystal's relaxation began in space group Cmmm with 12 atoms in the primitive cell, and didn't keep that symmetry.", "The magnetic order is undecided, since the lowest states are too close to rank with confidence.", "The gap depends on the order: in r²SCAN+U and on the same k-points, another state, with opposed spins and no net moment, has a gap that is 0.13 eV wider."]}, "run_times": {"this_property": ["HSE06 single point with band energies, 2 runs (12 atoms, 45 k-points, bands at 6 k-points, spin-polarised): 37 s each on 16 vCPUs (Intel Xeon).", "PBEsol+U single point, 2 runs (12 atoms, 30 k-points, spin-polarised): 10 to 11 s each on 4 vCPUs (Intel Xeon).", "PBEsol+U search for the lowest filling of the orbitals (12 atoms, 30 k-points, spin-polarised, light settings): 2.3 min on 4 vCPUs (Intel Xeon).", "r²SCAN+U single point with independent-particle optics (12 atoms, 256 k-points, 88 bands, k·p interpolation between the k-points, spin-polarised): 41 s on 16 vCPUs (Intel Xeon).", "r²SCAN+U single point with independent-particle optics (12 atoms, 256 k-points, 1 k-point for the optics, 23 empty bands, spin-polarised): 87 s on 16 vCPUs (Intel Xeon).", "Together these used 65 vCPU-minutes."]}}